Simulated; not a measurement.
{"formula": "NiTaO4", "space_group": "I4_1md", "property": "piezoelectric response", "method": {"name": "r²SCAN+U (U = 2.4 eV on Ni), from the Berry phases and stresses of strained cells, the Born charges and the vibrations at Γ, at 0 K, with those charges from Berry phases, and with the electronic permittivity in HSE06, in its magnetic order", "program": "dft", "known_error": "In our tests of r²SCAN on three crystals like wurtzite, d₃₃ was 2 to 20% from the measured one, and a soft crystal's coefficients, or those whose electrons' and atoms' parts largely cancel, can be much further off; none of those tests was on a magnet."}, "notes": ["Perturbation theory here doesn't take r²SCAN with spin, so the electronic permittivity, on which k² and g rest in part, is HSE06's. In our tests HSE06's electronic permittivity was 5% below the measured one in MnO, and 7 to 25% below PBEsol+U's in four oxides.", "The coefficients are the independent ones of one domain, in Voigt's notation, with x along a and y in the plane of a and b. e is for a held strain, and d for a free crystal.", "The values leave out spin–orbit coupling.", "The remaining notes are on the crystal's structure and ground state.", "In our tests on oxides, the gap in r²SCAN with a U missed measured ones by 0.5 eV on average, and was about as often too wide as too narrow.", "r²SCAN+U can choose the wrong magnetic order, or give one to a crystal that really has none."], "caution": "Some of these results are doubtful; see the notes after them.", "values": {"largest_longitudinal_e_C_per_m2": 1.63, "largest_longitudinal_d_pC_per_N": 4.0, "largest_shear_d_pC_per_N": 3.1, "size_of_hydrostatic_d_pC_per_N": 4.8, "largest_longitudinal_g_mV_m_per_N": 16.1, "largest_thickness_coupling_k2_percent": 2.8, "largest_shear_thickness_coupling_k2_percent": 0.4, "largest_clamped_film_e31f_C_per_m2": 0.16, "largest_harvesting_figure_GPa": 0.1, "e_C_per_m2": {"e15": 0.31, "e31": 0.72, "e33": 1.63}, "d_pC_per_N": {"d15": 3.1, "d31": 0.4, "d33": 4.0}, "elastic_constants_GPa": {"C11": 371, "C12": 33.7, "C13": 137, "C33": 380, "C44": 100, "C66": 37.7}}, "structure": {"cell": {"a": 6.614, "c": 5.885}, "sites": [["Ni", "4a", 0, 0, 0], ["Ta", "4a", 0, 0, 0.4958], ["O", "8b", 0, 0.1905, 0.2457], ["O", "8b", 0, 0.1975, 0.7545]], "relaxed_in": "r²SCAN+U (U = 2.4 eV on Ni)", "starting_structure": "a calculated one from the Alexandria database"}, "ground_state": {"method": "r²SCAN+U", "program": "dft", "energy_above_hull_meV_per_atom": 90, "magnetic_order": "ferromagnetic"}, "notes_on_the_results": {"notes": ["The longitudinal e is largest in size along c, at +1.63 C/m². Of that, +1.06 comes from the electrons with the atoms held, and +0.57 from the atoms' shifts, to which the vibration at 405 cm⁻¹ (89% O, by kinetic energy) gives +0.89.", "A plate's most nearly longitudinal thickness vibration has a coupling k² of up to 2.8%, with the plate's normal along c. Along it, the static permittivity with the cell held is 27.3, and the stiffness against stretching is 380 GPa. A shear thickness vibration's k² is up to 0.4%, with the normal along (x, y, z) = (0.89, 0.00, 0.46). Its motion is along (x, y, z) = (−0.44, 0.00, 0.90), with an e of 0.35 C/m² in size and a stiffness at zero field of 113 GPa. The static permittivity along that normal is 29.7.", "In a film that its substrate holds in the plane, the transverse coefficient e₃₁,f, which is the charge on its faces for a stretch in the plane, is up to 0.16 C/m² in size, with the film's normal along (x, y, z) = (0.48, 0.48, 0.73). With that normal, e₃₁,f is +0.16 C/m² for a stretch along (x, y, z) = (−0.52, −0.52, 0.68), against +0.10 for one across that. Of the +0.16, +0.20 comes from the electrons with the atoms held, and −0.04 from the atoms' shifts. The harvesting figure e₃₁,f²/ε is up to 0.1 GPa, with the normal along (x, y, z) = (0.47, 0.47, 0.74), where the film's relative permittivity is 29.1.", "In size, the largest longitudinal d is 4.0 pC/N, along c. The largest voltage coefficient g of a plate with electrodes on its faces, which is d over the free crystal's permittivity, both along its normal, is 16.1 mV m/N, along c. The largest shear coefficient of any cut is 3.1 pC/N in size, with the field along any direction normal to c, and the shear in a plane that contains the field. The hydrostatic coefficient, which is the polarisation that an equal pressure on all sides gives, is 4.8 pC/N in size. For a field along the polar axis, in whichever sense gives the larger result, the least of the three principal strain coefficients is 0.4 pC/N. That is no further from zero than its error of 0.8 pC/N, so its sign isn't settled.", "For comparison, the crystal was relaxed again and calculated wholly in PBEsol, with a U of 6.2 eV on Ni. Its volume there is 0.6% larger. That gives a largest longitudinal e of 2.01 C/m² and d of 5.8 pC/N. That relaxation, and any run in PBEsol with phonons or Berry phases, count in this record's times, but not in its values."]}, "run_times": {"this_property": ["r²SCAN+U finite-difference Γ-point phonons with their ground state (12 atoms, 192 k-points, spin-polarised): 7.1 min on 16 vCPUs (AMD EPYC).", "r²SCAN+U single point with Berry-phase polarisation (12 atoms, 7×7×7 k-mesh, spin-polarised): 99 s on 4 vCPUs (AMD EPYC).", "r²SCAN+U single point with Berry-phase polarisation, 19 runs (12 atoms, spin-polarised): from 39 s to 1.9 min (both of those: 8×8×8 k-mesh) on 16 vCPUs (AMD EPYC), summing to 24 min.", "HSE06 single point (12 atoms, 4×4×4 k-mesh, spin-polarised): 75 s on 16 vCPUs (AMD EPYC).", "HSE06 DFPT permittivity and Born charges with their ground state (12 atoms, 4×4×4 k-mesh, 4×4×4 k-mesh for the field's response in a reduced basis, 384-point k-mesh for the sum of the electric susceptibility, 3×3×3 k-mesh for the exact exchange in that response, spin-polarised): 25 min on 32 vCPUs (AMD EPYC).", "PBEsol+U single point, 6 runs (12 atoms, spin-polarised): from 8 s (45 k-points, light settings) to 26 s (360 k-points) on 4 vCPUs (AMD EPYC), summing to 86 s.", "PBEsol+U search for the lowest filling of the orbitals, 2 runs (12 atoms, 3×3×3 k-mesh, spin-polarised, light settings): 5 to 14 s each on 4 vCPUs (AMD EPYC).", "PBEsol+U relaxation (12 atoms, 144 k-points, spin-polarised, 6 steps): 26 s on 4 vCPUs (AMD EPYC).", "PBEsol+U single point with band energies (12 atoms, 7×7×7 k-mesh, bands at 96 k-points, spin-polarised): 20 s on 16 vCPUs (AMD EPYC).", "PBEsol+U single point with band energies (12 atoms, 7×7×7 k-mesh, bands at 14 k-points, spin-polarised): 21 s on 4 vCPUs (AMD EPYC).", "PBEsol+U DFPT Γ-point phonons, permittivity and Born charges with their ground state (12 atoms, 7×7×7 k-mesh, 8×8×8 k-mesh for the field's response in a reduced basis, 1,440-point k-mesh for the sum of the electric susceptibility, spin-polarised): 8.4 min on 16 vCPUs (AMD EPYC).", "PBEsol+U single point with Berry-phase polarisation, 5 runs (12 atoms, 8×8×8 k-mesh, spin-polarised): 48 to 81 s each on 16 vCPUs (AMD EPYC), summing to 5.6 min.", "Together these used 26 vCPU-hours."]}}